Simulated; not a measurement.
{"material": "amorphous SiO₂/largely crystalline HfO₂ with an oxide layer of 75% P and 25% Po", "family": "dipole layers between amorphous silica and largely crystalline hafnia", "design": {"dopant": "P", "codopant": "Po", "share": 25}, "added_cations_1e14_per_cm2": {"P": 5.44, "Po": 1.81}, "method": "Learned potentials made this structure. NEP89 quenched the two films, and PET-MAD relaxed them, and then, with every mass set to 25 u, melted the middle of the stack at 5000 K, held it at 3200 K for 4.5 ps, cooled it to 1400 K in 9 ps and then to 100 K, and relaxed it. r²SCAN at 500 eV (PAW, Γ point, dipole correction) then relaxed it for up to 12 steps, towards 0.12 eV/Å. Atoms tagged 0 stayed where the potentials put them, and those tagged 2 moved as one body. The undoped stacks' and crystalline oxides' values were calculated beforehand in the DFT code, with the same PAW files. A threshold shift is the vacuum step of a blank, which is the same stack with a layer of HfO₂, less this stack's. In trials with P alone, no chain of bonds joined the silica to the hafnia in 3 of 16 cells. The shift of such a cell is that of two separate faces with the oxide between them, and not of a bonded gate stack.", "check_against_measurements": "This method missed its check: for six elements, differences between mean shifts were 0.32 V off, where 0.25 was allowed and predicting no change gives 0.44. That supports a large change's direction, and not its size. The other quantities are unchecked. No measured shift was compared for P. No measured shift was compared for Po.", "limits": "There is no silicon channel, gate metal or fixed charge, and the layer was put at the interface by hand. The potentials have no explicit long-range electrostatics. PET-MAD's energies favour large dipoles more than r²SCAN's do, so it probably exaggerates differences between layers. The slab's free faces can set its gap. The melt's height is fixed by an assumed volume for each oxide, which the added thickness mostly repeats.", "note": "This is one small glass. Its step scatters from glass to glass by 0.6 to 1.2 V, depending on the layer, so only the mean of many is a prediction. A state's shares are as the DFT code divides it among the atoms, and another division would give other shares.", "zero_of_the_shifts": "The blank only adds HfO₂ to HfO₂, which should shift nothing, yet its vacuum step lies 0.26 ± 0.05 V from that of the stack with no layer, for an unknown cause. So the zero of these shifts is unsure by about that much, and those from the blank were mostly more negative than the measured ones.", "threshold_shift_of_all_cells_V": {"mean": -1.216, "standard_error": 0.086, "cells": 121, "mean_from_the_stack_with_no_layer": -0.967}, "r2SCAN": {"vacuum_step_hafnia_less_silica_eV": 0.673, "slab_gap_eV": 2.507, "highest_filled_state_shares": {"Si": 0.0, "O": 0.94, "Hf": 0.06, "P": 0.0, "Po": 0.0}, "lowest_empty_state_shares": {"Si": 0.01, "O": 0.46, "Hf": 0.03, "P": 0.02, "Po": 0.49}, "threshold_shift_V": -1.07, "largest_force_left_eV_per_angstrom": 0.099, "dopants": {"P": {"effective_coordination_number": 3.92, "oxygen_bond_angstrom": 1.536, "share_of_its_oxygens_on_Si": 0.17, "share_of_its_oxygens_on_Hf": 0.65}, "Po": {"effective_coordination_number": 3.81, "oxygen_bond_angstrom": 2.129, "share_of_its_oxygens_on_Si": 0.11, "share_of_its_oxygens_on_Hf": 0.89}}, "Si_O_Si_bridges": 44, "oxygens_on_one_Si": 8, "O_O_bonds": 0}, "structure_from_the_learned_potentials": {"cell_angstrom": [10.5, 10.5, 31.0], "elements": "Si O O Si Si Si Si O O Si Si O Si O O O O O O Si O O Si O O O O Si O Si O Si O O O O O O Si O O O Si O Si O Si Si O Si O Si Si O O Si O O O O O O O Si O Si O O O O O O O O O O Hf O O O O O O Hf Hf O Hf Hf Hf Hf O Hf O O Hf Hf Hf O O O O O O Hf Hf O O O O O O O Hf O O Hf O O O O O Hf O Hf O O O O O O O Hf O Hf O Hf Hf O O O Hf O Hf Hf O O O O O O O P O O O P O O P P O P O P O O Po O O O Po", "tags": "111001111100101010001101100110101000101010111000011100101001101101110101111211211211111112111211211121221121112122111221211122121221121121112211111111111111111111111111111", "positions_angstrom": [[0.808, 3.298, 12.574], [4.622, 4.703, 10.366], [2.434, 9.28, 11.276], [3.596, 3.694, 6.504], [5.059, 10.08, 8.324], [7.802, 4.8, 11.812], [2.232, 5.886, 12.382], [8.483, 0.034, 11.89], [10.272, 2.707, 13.605], [1.484, 8.81, 12.491], [6.963, 6.134, 8.091], [6.933, 4.547, 8.382], [9.51, 9.752, 10.864], [4.485, 0.013, 5.113], [6.295, 5.019, 12.346], [4.47, 0.942, 7.628], [1.868, 2.085, 12.318], [0.477, 1.61, 7.771], [4.698, 9.013, 7.176], [1.615, 8.083, 6.963], [3.84, 5.913, 12.539], [10.262, 5.789, 9.228], [4.222, 6.594, 6.457], [0.09, 3.857, 11.212], [7.879, 3.615, 10.716], [10.227, 4.294, 7.113], [6.672, 10.283, 8.49], [3.952, 9.784, 11.293], [4.29, 3.268, 12.531], [5.058, 1.201, 6.11], [8.072, 6.261, 15.302], [3.952, 9.093, 5.712], [10.089, 0.127, 9.65], [4.401, 7.62, 5.176], [2.312, 8.982, 5.754], [0.42, 6.954, 6.89], [1.615, 7.272, 12.9], [8.428, 6.353, 7.389], [4.408, 3.34, 9.514], [5.656, 6.439, 7.199], [0.043, 9.132, 11.911], [4.059, 3.789, 8.051], [3.39, 2.12, 11.816], [3.321, 2.39, 10.219], [7.209, 3.233, 9.294], [4.502, 2.638, 5.66], [7.608, 0.792, 7.591], [0.862, 3.185, 7.588], [8.03, 2.126, 8.463], [7.703, 7.459, 10.603], [0.394, 0.383, 15.435], [0.752, 4.812, 10.073], [9.959, 5.845, 7.629], [2.048, 3.235, 6.488], [8.76, 8.541, 10.111], [10.395, 0.1, 8.025], [6.744, 7.084, 9.376], [1.39, 3.783, 9.015], [3.802, 5.15, 5.855], [4.49, 9.729, 9.782], [4.115, 0.703, 12.017], [8.996, 0.065, 7.162], [1.674, 4.564, 13.111], [4.767, 4.728, 11.982], [0.916, 9.347, 7.764], [8.988, 5.038, 14.64], [5.796, 2.514, 9.591], [4.63, 8.739, 12.341], [6.688, 1.162, 6.275], [1.852, 5.745, 10.797], [2.917, 7.122, 7.372], [8.402, 6.132, 11.138], [3.923, 2.519, 21.74], [2.526, 0.278, 21.48], [0.994, 8.705, 21.419], [6.761, 0.294, 25.887], [9.762, 2.064, 15.376], [6.507, 6.533, 19.857], [8.69, 6.07, 24.246], [1.456, 3.538, 21.288], [7.638, 1.008, 19.058], [9.955, 4.03, 23.505], [9.588, 2.265, 18.44], [7.739, 3.103, 19.774], [7.078, 4.887, 16.902], [4.182, 7.605, 16.609], [2.226, 7.388, 20.616], [7.226, 10.375, 20.96], [0.198, 2.47, 22.6], [5.288, 5.87, 24.756], [9.135, 7.487, 22.19], [5.752, 2.215, 22.583], [7.618, 1.898, 21.408], [3.601, 9.462, 24.714], [3.656, 1.16, 20.065], [10.343, 6.003, 22.881], [7.627, 7.648, 23.54], [3.717, 5.496, 21.059], [3.25, 3.015, 19.172], [1.721, 1.015, 19.047], [6.673, 4.872, 25.73], [8.388, 3.835, 15.627], [0.393, 7.571, 24.01], [5.521, 9.913, 24.696], [0.528, 10.167, 20.071], [5.415, 0.757, 20.868], [7.434, 2.737, 23.797], [6.07, 6.257, 22.9], [9.352, 4.104, 20.557], [7.161, 7.09, 17.538], [2.013, 2.533, 23.631], [6.549, 8.597, 21.922], [2.765, 0.605, 23.459], [6.086, 7.941, 24.866], [10.47, 5.523, 14.871], [9.856, 5.679, 19.337], [4.029, 7.782, 19.658], [6.406, 0.326, 23.079], [4.646, 4.157, 23.733], [9.222, 9.938, 21.187], [3.534, 6.602, 25.258], [3.013, 4.119, 22.621], [3.472, 7.833, 22.263], [3.384, 8.906, 17.978], [8.569, 9.328, 24.158], [9.913, 0.862, 23.601], [0.781, 4.568, 18.466], [8.925, 2.457, 25.836], [0.696, 3.207, 16.176], [1.861, 5.696, 23.224], [4.481, 1.348, 24.283], [0.94, 2.82, 19.49], [4.235, 10.484, 18.554], [8.203, 0.986, 24.717], [1.661, 8.602, 19.006], [10.168, 9.272, 22.954], [8.327, 4.113, 24.931], [0.002, 1.533, 20.823], [0.638, 6.166, 20.834], [6.013, 3.748, 20.702], [2.484, 7.729, 24.014], [1.479, 9.66, 23.762], [5.235, 7.231, 21.334], [1.145, 5.08, 16.457], [8.475, 0.951, 16.662], [8.747, 9.137, 14.061], [1.852, 9.667, 13.844], [8.811, 7.457, 19.369], [6.875, 8.084, 11.832], [8.655, 4.647, 13.142], [8.235, 1.152, 14.106], [8.09, 10.339, 13.422], [8.274, 4.802, 18.432], [5.974, 7.669, 14.209], [5.134, 5.316, 16.372], [3.829, 6.132, 16.439], [6.275, 3.445, 18.085], [10.223, 6.508, 17.283], [7.326, 7.567, 19.03], [1.317, 9.692, 15.319], [2.824, 5.792, 15.331], [8.863, 0.917, 18.119], [2.969, 5.679, 17.675], [5.997, 8.521, 13.038], [2.461, 9.762, 16.291], [0.565, 8.351, 15.53], [4.639, 4.502, 19.296], [6.858, 8.982, 19.274], [9.726, 10.19, 18.429], [6.519, 10.015, 13.31], [9.084, 7.887, 16.224]]}, "structure_after_r2SCAN": {"cell_angstrom": [10.5, 10.5, 31.0], "elements": "Si O O Si Si Si Si O O Si Si O Si O O O O O O Si O O Si O O O O Si O Si O Si O O O O O O Si O O O Si O Si O Si Si O Si O Si Si O O Si O O O O O O O Si O Si O O O O O O O O O O Hf O O O O O O Hf Hf O Hf Hf Hf Hf O Hf O O Hf Hf Hf O O O O O O Hf Hf O O O O O O O Hf O O Hf O O O O O Hf O Hf O O O O O O O Hf O Hf O Hf Hf O O O Hf O Hf Hf O O O O O O O P O O O P O O P P O P O P O O Po O O O Po", "tags": "111001111100101010001101100110101000101010111000011100101001101101110101111211211211111112111211211121221121112122111221211122121221121121112211111111111111111111111111111", "positions_angstrom": [[0.784, 3.305, 12.622], [4.588, 4.714, 10.368], [2.408, 9.289, 11.336], [3.596, 3.694, 6.504], [5.059, 10.08, 8.324], [7.8, 4.798, 11.841], [2.208, 5.883, 12.423], [8.512, 0.084, 11.904], [10.259, 2.719, 13.667], [1.444, 8.807, 12.539], [6.963, 6.134, 8.091], [6.933, 4.547, 8.382], [9.495, 9.752, 10.879], [4.485, 0.013, 5.113], [6.278, 5.041, 12.323], [4.47, 0.942, 7.628], [1.856, 2.107, 12.339], [0.477, 1.61, 7.771], [4.698, 9.013, 7.176], [1.615, 8.083, 6.963], [3.817, 5.9, 12.57], [10.266, 5.78, 9.229], [4.222, 6.594, 6.457], [0.08, 3.853, 11.239], [7.874, 3.615, 10.732], [10.227, 4.294, 7.113], [6.672, 10.283, 8.49], [3.927, 9.783, 11.292], [4.287, 3.269, 12.525], [5.058, 1.201, 6.11], [8.006, 6.351, 15.361], [3.952, 9.093, 5.712], [10.089, 0.109, 9.651], [4.401, 7.62, 5.176], [2.312, 8.982, 5.754], [0.42, 6.954, 6.89], [1.604, 7.271, 12.941], [8.428, 6.353, 7.389], [4.397, 3.346, 9.521], [5.656, 6.439, 7.199], [0.01, 9.082, 11.913], [4.059, 3.789, 8.051], [3.373, 2.125, 11.822], [3.309, 2.398, 10.224], [7.208, 3.236, 9.303], [4.502, 2.638, 5.66], [7.608, 0.792, 7.591], [0.862, 3.185, 7.588], [8.03, 2.126, 8.463], [7.7, 7.434, 10.64], [0.254, 0.394, 15.473], [0.744, 4.799, 10.09], [9.959, 5.845, 7.629], [2.048, 3.235, 6.488], [8.711, 8.557, 10.136], [10.395, 0.1, 8.025], [6.746, 7.052, 9.404], [1.39, 3.783, 9.015], [3.802, 5.15, 5.855], [4.449, 9.738, 9.769], [4.089, 0.702, 12.015], [8.996, 0.065, 7.162], [1.635, 4.576, 13.164], [4.75, 4.735, 11.982], [0.916, 9.347, 7.764], [8.887, 5.095, 14.722], [5.79, 2.526, 9.6], [4.65, 8.723, 12.282], [6.688, 1.162, 6.275], [1.835, 5.73, 10.833], [2.917, 7.122, 7.372], [8.433, 6.113, 11.153], [3.729, 2.618, 21.886], [2.405, 0.334, 21.636], [0.798, 8.809, 21.564], [6.56, 0.4, 26.029], [9.661, 2.102, 15.432], [6.314, 6.609, 19.981], [8.49, 6.176, 24.389], [1.26, 3.641, 21.438], [7.455, 1.074, 19.135], [9.754, 4.136, 23.648], [9.418, 2.327, 18.572], [7.562, 3.145, 19.896], [6.938, 4.926, 17.012], [4.024, 7.632, 16.768], [2.019, 7.475, 20.776], [7.044, 10.454, 21.084], [-0.014, 2.574, 22.743], [5.088, 5.976, 24.899], [8.931, 7.588, 22.334], [5.564, 2.323, 22.73], [7.492, 1.977, 21.537], [3.401, 9.568, 24.857], [3.478, 1.237, 20.211], [10.137, 6.111, 23.045], [7.427, 7.754, 23.683], [3.535, 5.562, 21.184], [3.081, 3.095, 19.324], [1.53, 1.096, 19.205], [6.472, 4.978, 25.873], [8.273, 3.895, 15.701], [0.192, 7.677, 24.153], [5.32, 10.019, 24.839], [0.321, 10.23, 20.187], [5.281, 0.92, 20.946], [7.234, 2.843, 23.94], [5.872, 6.36, 23.033], [9.228, 4.118, 20.631], [7.005, 7.154, 17.644], [1.812, 2.639, 23.774], [6.338, 8.704, 22.049], [2.564, 0.711, 23.602], [5.886, 8.047, 25.009], [10.386, 5.512, 14.972], [9.7, 5.733, 19.449], [3.82, 7.814, 19.779], [6.206, 0.432, 23.222], [4.446, 4.263, 23.876], [9.024, 10.019, 21.309], [3.334, 6.708, 25.401], [2.808, 4.21, 22.779], [3.284, 7.912, 22.402], [3.203, 8.951, 18.123], [8.369, 9.434, 24.3], [9.713, 0.968, 23.744], [0.633, 4.638, 18.581], [8.725, 2.563, 25.978], [0.564, 3.218, 16.3], [1.661, 5.802, 23.367], [4.281, 1.454, 24.426], [0.754, 2.9, 19.654], [4.027, 10.528, 18.701], [8.002, 1.092, 24.86], [1.471, 8.674, 19.142], [9.973, 9.38, 23.108], [8.127, 4.219, 25.074], [-0.148, 1.583, 20.99], [0.429, 6.266, 20.964], [5.856, 3.827, 20.846], [2.284, 7.835, 24.157], [1.279, 9.766, 23.905], [5.046, 7.323, 21.478], [1.022, 5.092, 16.575], [8.349, 1.037, 16.742], [8.685, 9.206, 14.101], [1.735, 9.667, 13.908], [8.637, 7.505, 19.476], [6.904, 8.015, 11.91], [8.59, 4.667, 13.216], [8.146, 1.216, 14.106], [8.059, 10.392, 13.427], [8.117, 4.877, 18.541], [5.905, 7.777, 14.269], [5.016, 5.373, 16.432], [3.701, 6.161, 16.549], [6.106, 3.546, 18.206], [10.085, 6.576, 17.379], [7.148, 7.621, 19.143], [1.168, 9.69, 15.377], [2.69, 5.845, 15.441], [8.695, 0.994, 18.213], [2.869, 5.644, 17.78], [5.987, 8.551, 13.047], [2.285, 9.746, 16.379], [0.391, 8.359, 15.563], [4.46, 4.571, 19.48], [6.685, 9.04, 19.389], [9.542, 10.251, 18.517], [6.495, 10.059, 13.229], [8.966, 7.933, 16.34]]}, "run_times": ["melt and quench of 2 cells with the learned potential PET-MAD, 64 runs (171 atoms): 2,550 to 6,141 s each on 4 vCPUs (AMD EPYC, Intel Xeon).", "r²SCAN relaxation, 126 runs (171 atoms): 370 to 3,231 s each on 16 vCPUs (AMD EPYC, Intel Xeon).", "HSE06 single point, 4 runs (171 atoms): 713 to 1,000 s each on 16 vCPUs (AMD EPYC)."]}